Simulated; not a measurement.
{"formula": "YTh2P3", "space_group": "Immm", "property": "orbital make-up of the electronic states", "method": {"name": "r²SCAN, with Löwdin's projections of the states", "program": "our DFT code", "known_error": "In our tests on 61 crystals, our DFT code and VASP agreed within 0.05 eV on a centre and 1 point on a share nine times in ten, but another choice of orbitals often changes a share by 10 to 60% of itself, and typically moves a centre by 0.1 eV, or by 0.3 for an early metal's d and 0.7 for a metal's p."}, "notes": ["Our DFT code projects the states on free atoms' orbitals, made orthogonal by Löwdin's method, and our own script averages over energy, so counts and shares are approximate.", "A shell's centre is the mean energy of the middle 80% of its filled states, over all its element's atoms, and its marks are the means around their 10% and 90% points. Its count includes its share of the bonds, so a formally empty shell has one too.", "Energies are from the Fermi level, and states are counted down to −12 eV, or −17 for Y 4d, Th 6d and P 3p. A shell may have gaps between its marks, so its centre is a mean and needn't be a level. Weight in a distant band can pull a mark far out, and the centre too.", "Densities of states are of both spins, and are converged to about 5%, except beside narrow peaks and in dips. Those at the Fermi level are averaged over about 0.1 eV, so beside a steep edge they take in its tail.", "The rest of the states lies in shells that aren't named, such as most elements' outer s, or in no orbital, as between the atoms. Most metals' empty p shells aren't projected on, so their neighbours' counts and shares take in part of that weight.", "The d shells of Y and Th are wide enough to take in part of the neighbours' states, so their weight in the filled states and at the Fermi level can be too high.", "The f shell of Th is empty in the free atom, so its count is mixed in from other states, and its weight in the filled states and at the Fermi level depends much on the projection.", "These states are calculated without spin–orbit coupling, which would split Th 5f and Th 6d."], "structure": {"cell": {"a": 4.107, "b": 5.82, "c": 12.326}, "sites": [["Y", "2a", 0, 0, 0], ["Th", "4i", 0, 0, 0.3336], ["P", "2d", 0.5, 0, 0.5], ["P", "4j", 0.5, 0, 0.1631]], "relaxed_in": "r²SCAN", "starting_structure": "a calculated one from the Alexandria database"}, "values": {"filled_shells": {"Y 4d": {"electrons_per_atom": 1.9, "centre_eV": null, "lower_mark_eV": null, "upper_mark_eV": -0.6}, "Th 6d": {"electrons_per_atom": 2.7, "centre_eV": null, "lower_mark_eV": null, "upper_mark_eV": -0.6}, "Th 5f": {"electrons_per_atom": 0.5, "centre_eV": -2.21, "lower_mark_eV": -5.6, "upper_mark_eV": -0.2}, "P 3p": {"electrons_per_atom": 3.8, "centre_eV": -3.16, "lower_mark_eV": -4.5, "upper_mark_eV": -2.2}}, "states_at_the_fermi_level_per_eV_per_atom": 0.44, "mean_states_per_eV_per_atom_in_ranges_from_the_fermi_level": {"−1.5 to 0 eV": 0.22, "−0.3 to 0 eV": 0.38, "0 to 0.3 eV": 0.51, "0 to 1.5 eV": 0.73}, "shares_at_the_fermi_level_percent": {"Th 6d": 45, "Th 5f": 23, "Y 4d": 17, "P 3p": 10, "the rest": 5}, "states_at_the_fermi_level_per_eV_per_atom_of_its_element": {"Y 4d": 0.46, "Th 6d": 0.6, "Th 5f": 0.3, "P 3p": 0.086}}, "ground_state": {"method": "r²SCAN", "program": "our DFT code", "energy_above_hull_meV_per_atom": 11, "magnetic_order": "none"}, "notes_on_the_results": {"notes": ["Part of Y 4d lies far down, among the s bands, which pull its lower mark down to −8.7 eV, and can pull its centre too, which comes out at −3.14 eV, so neither is given as a value.", "Part of Th 6d lies far down, among the s bands, which pull its lower mark down to −9.3 eV, and can pull its centre too, which comes out at −3.49 eV, so neither is given as a value.", "Within 1.5 eV of the Fermi level the density of states, per eV and atom and averaged over about 0.1 eV, is highest (1.45) at the upper end of that range. Within 1.5 eV of the Fermi level it is lowest (0.043) at the lower end of that range."]}, "run_times": {"this_property": ["Our DFT code, r²SCAN single point with density of states (6 atoms, 9×9×9 k-mesh, 17×17×17 k-mesh for the density of states): 45 s on 16 vCPUs (Intel Xeon)."]}}